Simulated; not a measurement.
{"formula": "OsOBrCl", "space_group": "Imm2", "property": "Bader charges", "method": {"name": "r²SCAN+rVV10, with Bader's analysis of the density", "program": "our DFT code", "known_error": "In our tests on over 100 crystals, our DFT code's and VASP's mean charges of an element differed by 0.01 e in the median, and by about 0.3 e at most, in perchlorates, where our DFT code's match a calculation with all the electrons."}, "notes": ["A Bader charge is not an oxidation state: in a salt it's usually smaller, and in an alloy it also counts how the atoms share the space.", "Our own script averages the atoms' charges, and gives any maximum of the density on a bond between two like atoms of a non-metal or metalloid to those atoms.", "The values leave out spin–orbit coupling.", "The remaining notes are on the crystal's structure and ground state.", "Without a U, the gap in r²SCAN+rVV10 of a compound with moments on an open d shell can be several times too narrow.", "The magnetic orders were compared without spin–orbit coupling, which is strong on Os, and can change which is lowest.", "r²SCAN+rVV10 can choose the wrong magnetic order, or give one to a crystal that really has none."], "caution": "The crystal's structure or ground state is in some doubt; see the notes after the results.", "values": {"mean_charges_e": {"Os": 1.61, "O": -0.93, "Br": -0.25, "Cl": -0.43}, "mean_basin_volumes_Å3": {"Os": 13.9, "O": 12.4, "Br": 27.5, "Cl": 24.1}}, "structure": {"cell": {"a": 3.679, "b": 3.699, "c": 11.446}, "sites": [["Os", "2a", 0, 0, 0], ["O", "2b", 0, 0.5, 0.0011], ["Br", "2b", 0, 0.5, 0.3513], ["Cl", "2b", 0, 0.5, 0.6374]], "relaxed_in": "r²SCAN+rVV10", "starting_structure": "a calculated one from the Open Quantum Materials Database"}, "ground_state": {"method": "r²SCAN+rVV10", "program": "our DFT code", "energy_above_hull_meV_per_atom": 2, "magnetic_order": "antiferromagnetic"}, "notes_on_the_results": {"notes": ["The remaining notes are on the crystal's structure and ground state.", "By the formula's charges, its Os has four 5d electrons, and in an octahedron spin–orbit coupling usually leaves such an ion with no moment (J = 0). So the real crystal may well have no moments on Os, and no order of them. In our tests K₂OsBr₆ and Ba₂YIrO₆ kept their moments even with the coupling, though both are really non-magnetic (Warzanowski et al., doi:10.1103/PhysRevB.108.125120, 2023; and Hammerath et al., arXiv:1707.06027, 2017)."]}, "run_times": {"this_property": ["Our DFT code, r²SCAN+rVV10 single point with Bader charges (8 atoms, 1,600 k-points, spin-polarised): 72 s on 16 vCPUs (AMD EPYC)."]}}